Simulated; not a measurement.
{"formula": "TeSeO4", "space_group": "Cc", "property": "band gap under pressure", "method": {"name": "r²SCAN, from cells of slightly less and more volume with the shape and atoms relaxed, at 0 K", "program": "dft", "known_error": "In our tests of r²SCAN on nine mostly stiff crystals without moments, the gap's dE/d ln V was on average 1.0 eV from the measured one and its dE/dP 7 meV per GPa, though a soft crystal's error per GPa can be many times that."}, "notes": ["The slopes leave out spin–orbit coupling, which can change them.", "The remaining notes are on the crystal's structure and ground state.", "The gap in r²SCAN is typically 20 to 30% too narrow, by our tests.", "With spin–orbit coupling a gap in r²SCAN is usually too narrow, so it needn't be nearer the real one than the gap without."], "caution": "Some of these results are doubtful; see the notes after them.", "structure": {"cell": {"a": 8.078, "b": 12.558, "c": 4.461, "beta": 123.4}, "sites": [["Te", "4a", 0, 0.1107, 0], ["Se", "4a", 0.0015, 0.3777, 0.2584], ["O", "4a", 0.1882, 0.3902, 0.1808], ["O", "4a", 0.3147, 0.1068, 0.3124], ["O", "4a", 0.4979, 0.4528, 0.885], ["O", "4a", 0.4988, 0.2544, 0.8238]], "relaxed_in": "r²SCAN", "starting_structure": "a measured one from the Crystallography Open Database"}, "values": {"gap_slope_with_pressure_meV_per_GPa": null, "gap_slope_with_log_volume_eV": null, "least_direct_gap_slope_with_log_volume_eV": null, "hydrostatic_bulk_modulus_GPa": 29.1}, "ground_state": {"method": "r²SCAN", "program": "dft", "energy_above_hull_meV_per_atom": 0, "band_gap_eV": 3.41, "band_gap_with_spin_orbit_eV": 3.28, "magnetic_order": "none"}, "notes_on_the_results": {"notes": ["With 2% less and more volume (steps of 0.02 in ln V), and the shape and atoms relaxed, the pressure changes by +0.60 and −0.57 GPa, which is a bulk modulus of 29.1 GPa. Each 1% of volume changes a by 0.07%, b by 0.31% and c by 0.60%, and the angles too.", "The r²SCAN gap changes by −14 meV when squeezed and by +26 meV when stretched. Those make no single slope. The squeezed side alone gives a dE/d ln V of 0.71 eV and the stretched side 1.28, and neither counts as a result.", "The least direct gap changes by −5 meV when squeezed and by +23 meV when stretched. Those make no single slope. The squeezed side alone gives a dE/d ln V of 0.23 eV and the stretched side 1.17, and neither counts as a result.", "The remaining notes are on the crystal's structure and ground state.", "The crystal's structure is within 0.1 Å of space group Ima2.", "The crystal's relaxation began in space group P1 with 12 atoms in the primitive cell, and ended within 0.03 Å of the higher symmetry of space group Cc."]}, "run_times": {"this_property": ["r²SCAN relaxation in a fixed cell, 11 runs (12 atoms, 210 k-points): from 19 s (1 step) to 3.5 min (12 steps) on 16 vCPUs, summing to 17 min.", "r²SCAN single point with band energies, 3 runs (12 atoms, 45 k-points, bands at 89 k-points): 8 to 10 s each on 16 vCPUs, summing to 26 s.", "Together these used 4.5 vCPU-hours."]}}